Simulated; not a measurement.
{"formula": "KFe3F9", "space_group": "Amm2", "property": "magnetic ground state among collinear orders", "method": {"name": "r²SCAN+U (U = 2.5 eV on Fe)", "program": "dft", "known_error": "On oxides and halides with a U in our tests, it told rightly whether a magnet has a net moment or is an antiferromagnet in 158 of 184, missed measured ordered moments by 0.3 μB on average, and gave an order to 10 of 11 that really have none. Its competing phases and elements may have used any of our builds. Put on one zero, their energies agreed within 0.13 meV per atom in nine of ten, but about one magnetic run in fifty ended in another state."}, "notes": ["The moments are spins alone, and a site's is that within a sphere whose radius is about 0.4 of its atom's shortest bond.", "A label such as Fe2 counts that element's sites, in the structure's order.", "In our tests on five chlorides and bromides, the gap in r²SCAN with a U was up to 1.5 eV too narrow. We have tested no fluoride, whose gap may be several eV too narrow.", "With a U, an order of the d orbitals can distort a crystal far more than it really does."], "caution": "Some of these results are doubtful; see the notes after them.", "structure": {"cell": {"a": 3.902, "b": 12.989, "c": 7.627}, "sites": [["K", "2a", 0, 0, 0], ["Fe", "2b", 0.5, 0, 0.3965], ["Fe", "4e", 0.5, 0.2485, 0.6402], ["F", "2a", 0, 0, 0.3682], ["F", "4d", 0, 0.2456, 0.1383], ["F", "4e", 0.5, 0.1042, 0.1728], ["F", "4e", 0.5, 0.1056, 0.6014], ["F", "4e", 0.5, 0.2209, 0.8897]], "relaxed_in": "r²SCAN+U (U = 2.5 eV on Fe)", "starting_structure": "a guess, made by putting other elements into a known structure and scaling its cell"}, "values": {"magnetic_order": "antiferromagnetic", "kind_of_order_is_decided_in_this_method": true, "net_moment_μB_per_formula_unit": 0.0, "site_moments_μB": {"Fe2": [4.03, -4.03], "Fe1": [3.41, -3.41], "F3": [0.1, -0.1], "F4": [0.09, -0.09]}, "list_of_orders": [{"order": "the ground state's order (spins opposed in all of the Fe1–Fe2 pairs at 3.75 Å, none at 3.80 Å, all of the Fe2–Fe2 pairs at 3.81 Å and all at 3.92 Å)", "energy_meV_per_magnetic_atom": -78}, {"order": "spins opposed in none of the Fe1–Fe2 pairs at 3.75 Å, all at 3.80 Å, all of the Fe2–Fe2 pairs at 3.81 Å and all at 3.92 Å", "energy_meV_per_magnetic_atom": -77}, {"order": "spins opposed in all of the Fe1–Fe2 pairs at 3.75 Å, all at 3.80 Å, none of the Fe2–Fe2 pairs at 3.81 Å and all at 3.92 Å", "energy_meV_per_magnetic_atom": -60}, {"order": "parallel spins", "energy_meV_per_magnetic_atom": 0}]}, "ground_state": {"method": "r²SCAN+U", "program": "dft", "energy_above_hull_meV_per_atom": 19}, "notes_on_the_results": {"notes": ["By their coarse meshes of k-points, the list's energies can be several meV off.", "The crystal's relaxation began in space group P6/mmm with 13 atoms in the primitive cell, and didn't keep that symmetry.", "Spins are opposed in all of the Fe1–Fe2 pairs at 3.72 Å and in none at 3.81 Å. The spins form (102) layers 1.4 Å apart, two up and two down. In the usual hexagonal axes of the undistorted crystal, they are (111) layers. The pairs that F bridges at over 140° are Fe–F–Fe at 3.72 to 3.90 Å (140 to 175°), all opposed.", "This is the lowest state found from ten collinear starts. The list's distances and energies, per Fe, are from rougher runs with fewer k-points, on the structure relaxed from parallel spins. With the two compared states relaxed and with the full k-points, this state lies 83 meV per Fe below parallel spins. The list leaves out further states, from −44 up. In the list, the state at 0 is a metal.", "The electrons with a U may settle in several states, and this is the lowest that a search found in this cell. The orbitals with a U have less symmetry than the starting structure, and the atoms were free to follow. A run that starts from free atoms' orbitals, with high parallel spins, ends instead in a metal. That lies 3 meV per atom above the lowest state that a search of the orbitals finds, with both on a starting guess that a learned potential had relaxed and DFT hadn't."]}}